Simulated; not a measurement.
{"formula": "SrNi2F8", "space_group": "C2", "property": "relaxed structure and formation energy", "method": {"name": "r²SCAN+U (U = 2.4 eV on Ni)", "program": "dft", "known_error": "On oxides and halides with a U in our tests, it missed measured formation enthalpies by 0.03 eV per atom and volumes by 1% on average. Its competing phases and elements may have used one too. Put on one zero, their energies agreed within 0.13 meV per atom in nine of ten, but about one magnetic run in fifty ended in another state."}, "notes": ["The hull is built from a list of measured and predicted phases of these elements, in the same method. Most of those were relaxed by a learned potential and then loosely by DFT, which in a few left the potential's cell as it was.", "The energies of the metals with a U, and of O₂, F₂ and Cl₂, each have a shift that is fitted to measured formation enthalpies.", "In our tests on fluorides of Cr and Co, the method favoured the metal's higher valence by about 0.2 eV per metal atom, which bears on the energy above the hull.", "A label such as F1 counts that element's sites, in the structure's order.", "The formation energy is relative to fcc Sr (ferromagnetic in r²SCAN, unlike the real metal; the moments lower that metal by about 8 meV per Sr atom), Ni's fitted energy and F₂'s fitted energy.", "Our list of phases has no other structure of this formula, so none was compared.", "In our tests on five chlorides and bromides, the gap in r²SCAN with a U was up to 1.5 eV too narrow. We have tested no fluoride, whose gap may be several eV too narrow.", "r²SCAN+U can choose the wrong magnetic order, or give one to a crystal that really has none."], "caution": "Some of these results are doubtful; see the notes after them.", "values": {"formation_energy_eV_per_atom": -2.522, "energy_above_hull_meV_per_atom": 38, "band_gap_eV": 1.16, "gap_is_direct": false, "least_direct_gap_eV": 1.27, "density_g_per_cm3": 4.21, "volume_Å3_per_atom": 12.79, "magnetic_order": "ferromagnetic", "kind_of_order_is_decided_in_this_method": false, "net_moment_μB_per_formula_unit": 2.0, "dimensions_of_bonding": 3, "is_polar": true, "nearest_neighbours_Å": {"Ni–F": 1.77, "Sr–F": 2.49}, "neighbours": {"Sr": "10 F at 2.49 to 2.93 Å", "Ni": "6 F at 1.77 to 2.01 Å [NiF₆ octahedron, uneven bonds, angles 83 to 97°]", "F1": "1 Ni at 1.79 Å and 2 Sr at 2.54 and 2.93 Å", "F2": "1 Ni at 1.77 Å and 1 Sr at 2.49 Å", "F3": "2 Ni at 1.85 and 2.01 Å (135° apart) and 1 Sr at 2.69 Å", "F4": "2 Ni at 1.85 and 2.01 Å (132° apart) and 1 Sr at 2.64 Å"}, "shortest_distances_of_other_pairs_Å": {"Sr–Ni": 3.49, "Ni–Ni": 3.52}, "lowest_mixture_of_other_formulas": [{"formula": "SrNiF6", "space_group": "R-3m", "share_of_atoms": 0.727, "formation_energy_eV_per_atom": -2.655, "structure_is_from": "the Materials Project"}, {"formula": "NiF2", "space_group": "P4_2/mnm", "share_of_atoms": 0.273, "formation_energy_eV_per_atom": -2.309, "structure_is_from": "the Materials Project"}], "energy_above_that_mixture_meV_per_atom": 38}, "structure": {"cell": {"a": 11.849, "b": 4.778, "c": 5.237, "beta": 108.34}, "sites": [["Sr", "2a", 0, 0, 0], ["Ni", "4c", 0.2487, 0.0793, 0.7465], ["F", "4c", 0.1036, 0.4534, 0.1966], ["F", "4c", 0.1036, 0.2079, 0.699], ["F", "4c", 0.1931, 0.7608, 0.9262], ["F", "4c", 0.1936, 0.9133, 0.4111]], "relaxed_in": "r²SCAN+U (U = 2.4 eV on Ni)", "before_relaxation": {"source": "a calculated one from the Open Quantum Materials Database", "space_group": "C2", "cell": {"a": 11.499, "b": 4.754, "c": 5.044, "beta": 110.25}, "sites": [["Sr", "2a", 0, 0, 0], ["Ni", "4c", 0.2498, 0.0886, 0.7506], ["F", "4c", 0.0962, 0.4681, 0.1985], ["F", "4c", 0.0991, 0.225, 0.6976], ["F", "4c", 0.1872, 0.7551, 0.893], ["F", "4c", 0.1937, 0.9321, 0.3926]]}}, "notes_on_the_results": {"notes": ["DFT reaches this structure both by itself and after a learned potential has taken the relaxation's first steps. No distortion of lower symmetry was looked for, except any that an order of spins or orbitals brings, so the crystal may be unstable against one.", "Through its 10 F, Sr shares faces with 2 Ni, edges with 2 Sr and 2 Ni, and corners with 4 Ni. Through its 6 F, Ni shares a face with 1 Sr, an edge with 1 Sr, and corners with 2 Sr and 4 Ni (Ni–F–Ni 132 to 135°).", "The relaxed crystal is itself among the listed phases, one from OQMD.", "The magnetic order is undecided, since the lowest states are too close to rank with confidence.", "The gap depends on the order: in r²SCAN+U and on the same k-points, another state, with opposed spins and no net moment, has a gap that is 0.15 eV wider.", "Occupations of the d shells' natural orbitals, out of 1 for each spin, with U = 2.4 eV on Ni: Ni, majority 1.00 × 3, 0.98, 0.51 and minority 1.00 × 3, 0.31, 0.17.", "The electrons with a U may settle in several states, and this is the lowest that a search found in this cell.", "The band gap is indirect, from the zone-boundary point k = (1, 0, 0) to Γ. Both edges of the gap belong to the majority spin. The least direct gap within one spin lies at Γ. Here k is in the reciprocal axes of the conventional cell."]}, "run_times": {"relaxation_and_ground_state": ["The learned potential PET-OMat, first guess at the structure, which DFT may not use (11 atoms): 9 s on 4 vCPUs (Intel Xeon).", "r²SCAN+U single point, 17 runs: from 8 s (11 atoms, 64 k-points, light settings) to 30 s (22 atoms, 36 k-points, spin-polarised, light settings) on 4 vCPUs (AMD EPYC), summing to 5.5 min.", "r²SCAN+U single point, 7 runs (spin-polarised): from 12 s (22 atoms, 36 k-points, light settings) to 2.6 min (44 atoms, 96 k-points) on 16 vCPUs (AMD EPYC), summing to 5.1 min.", "r²SCAN+U search for the lowest filling of the orbitals, 4 runs (11 atoms, spin-polarised, light settings): from 13 s (16 k-points) to 67 s (3×3×3 k-mesh) on 4 vCPUs (AMD EPYC), summing to 3.0 min.", "r²SCAN+U relaxation, 4 runs (spin-polarised): from 15 s (11 atoms, 60 k-points, 7 steps) to 6.5 min (44 atoms, 96 k-points, 6 steps) on 16 vCPUs (AMD EPYC), summing to 7.4 min.", "r²SCAN+U single point with band energies, 2 runs (11 atoms, 384 k-points, spin-polarised): 22 s (bands at 10 k-points) and 26 s (bands at 112 k-points) on 16 vCPUs (AMD EPYC).", "Together these used 4.1 vCPU-hours."]}}